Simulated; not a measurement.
{"formula": "Zr3RuRh2", "space_group": "P4/mmm", "property": "plasma frequency and Fermi velocity", "method": {"name": "r²SCAN", "program": "The DFT code and BoltzTraP2 26.3.1", "known_error": "In our tests on 28 metals, its plasma frequencies missed the measured ones by 13% in the median and were mostly too high, most of all in the magnets Fe and FeSn, at 1.7 and 2.6 times the measured."}, "notes": ["BoltzTraP2 interpolated the bands from 1155 irreducible k-points. The sums over the Fermi surface are at 300 K, without spin–orbit coupling. The plasma frequency is Drude's, unscreened. All electrons are taken to have one mean free path λ, which isn't calculated. Correlations that make electrons heavier are left out."], "values": {"plasma_frequency_eV": 5.42, "rms_fermi_velocity_1e5_m_per_s": 5.05, "resistivity_times_mean_free_path_1e-16_ohm_m2": 8.94, "lowest_plasma_frequency_eV": 5.4, "highest_plasma_frequency_eV": 5.45, "resistivity_times_mean_free_path_along_best_axis_1e-16_ohm_m2": 8.8, "resistivity_times_mean_free_path_along_worst_axis_1e-16_ohm_m2": 9.01}, "structure": {"cell": {"a": 3.269, "c": 9.841}, "sites": [["Zr", "1a", 0, 0, 0], ["Zr", "2g", 0, 0, 0.3346], ["Ru", "1d", 0.5, 0.5, 0.5], ["Rh", "2h", 0.5, 0.5, 0.1672]], "relaxed_in": "r²SCAN", "starting_structure": "a calculated one from the Alexandria database"}, "ground_state": {"method": "r²SCAN", "program": "dft", "energy_above_hull_meV_per_atom": 53, "magnetic_order": "none"}, "notes_on_the_results": {"notes": ["The plasma frequency is 5.40 eV in the ab plane and 5.45 along c, with a root mean square of 5.42. On their own k-mesh, these sums have 0.77 states per eV and atom at the Fermi level.", "The resistivity times λ is 9.01 × 10⁻¹⁶ Ω m² in the ab plane and 8.80 along c, with a harmonic mean of 8.94."]}, "run_times": {"this_property": ["r²SCAN single point with band energies, 5 runs (6 atoms, 432 k-points): from 11 s (bands at 84 k-points) to 27 s (bands at 320 k-points) on 4 vCPUs (AMD EPYC), summing to 1.7 min.", "r²SCAN single point with band energies, 2 runs (6 atoms, 432 k-points): 8 s (bands at 462 k-points) and 15 s (bands at 1,155 k-points) on 16 vCPUs (AMD EPYC).", "BoltzTraP2, band interpolation and Boltzmann transport, 4 runs (6 atoms, 7 bands): from 5 s (84 irreducible k-points) to 16 s (1,155 irreducible k-points) on 4 vCPUs (AMD EPYC), summing to 35 s.", "Together these used 15 vCPU-minutes."]}}